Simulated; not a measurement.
{"formula": "ScCu2Si3", "space_group": "C2/m", "property": "orbital make-up of the electronic states", "method": {"name": "r²SCAN, with Löwdin's projections of the states", "program": "our DFT code", "known_error": "In our tests on 61 crystals, our DFT code and VASP agreed within 0.05 eV on a centre and 1 point on a share nine times in ten, but another choice of orbitals often changes a share by 10 to 60% of itself, and typically moves a centre by 0.1 eV, or by 0.3 for an early metal's d and 0.7 for a metal's p."}, "notes": ["Our DFT code projects the states on free atoms' orbitals, made orthogonal by Löwdin's method, and our own script averages over energy, so counts and shares are approximate.", "A shell's centre is the mean energy of the middle 80% of its filled states, over all its element's atoms, and its marks are the means around their 10% and 90% points. Its count includes its share of the bonds, so a formally empty shell has one too.", "Energies are from the Fermi level, and states are counted down to −12 eV, or −17 for Sc 3d and Si 3p. A shell may have gaps between its marks, so its centre is a mean and needn't be a level. Weight in a distant band can pull a mark far out, and the centre too.", "Densities of states are of both spins, and are converged to about 5%, except beside narrow peaks and in dips. Those at the Fermi level are averaged over about 0.1 eV, so beside a steep edge they take in its tail.", "The rest of the states lies in shells that aren't named, such as most elements' outer s, or in no orbital, as between the atoms. Most metals' empty p shells aren't projected on, so their neighbours' counts and shares take in part of that weight.", "The d shell of Sc is wide enough to take in part of the neighbours' states, so its weight in the filled states and at the Fermi level can be too high."], "values": {"filled_shells": {"Sc 3d": {"electrons_per_atom": 2.0, "centre_eV": -2.34, "lower_mark_eV": -6.9, "upper_mark_eV": -0.4}, "Cu 3d": {"electrons_per_atom": 9.7, "centre_eV": -4.41, "lower_mark_eV": -5.7, "upper_mark_eV": -2.9}, "Si 3p": {"electrons_per_atom": 3.1, "centre_eV": -4.13, "lower_mark_eV": -8.5, "upper_mark_eV": -1.1}}, "states_at_the_fermi_level_per_eV_per_atom": 0.22, "mean_states_per_eV_per_atom_in_ranges_from_the_fermi_level": {"−1.5 to 0 eV": 0.34, "−0.3 to 0 eV": 0.24, "0 to 0.3 eV": 0.19, "0 to 1.5 eV": 0.32}, "shares_at_the_fermi_level_percent": {"Si 3p": 39, "Sc 3d": 35, "Cu 3d": 13, "the rest": 13}, "states_at_the_fermi_level_per_eV_per_atom_of_its_element": {"Sc 3d": 0.46, "Cu 3d": 0.084, "Si 3p": 0.17}}, "structure": {"cell": {"a": 5.453, "b": 5.483, "c": 12.242, "beta": 102.82}, "sites": [["Sc", "4i", 0.151, 0, 0.7969], ["Cu", "4g", 0, 0.2496, 0], ["Cu", "4i", 0.4185, 0, 0.3007], ["Si", "4i", 0.3058, 0, 0.1124], ["Si", "8j", 0.1838, 0.2245, 0.403]], "relaxed_in": "r²SCAN", "starting_structure": "a calculated one from the Alexandria database"}, "ground_state": {"method": "r²SCAN", "program": "our DFT code", "energy_above_hull_meV_per_atom": 89, "magnetic_order": "none"}, "notes_on_the_results": {"notes": ["Within 1.5 eV of the Fermi level the density of states, per eV and atom and averaged over about 0.1 eV, is highest (0.68) at the upper end of that range. Within 1.5 eV of the Fermi level it is lowest (0.18) at +0.20 eV."]}, "run_times": {"this_property": ["Our DFT code, r²SCAN single point with density of states (12 atoms, 243 k-points, 1,734-point k-mesh for the density of states): 58 s on 16 vCPUs (Intel Xeon)."]}}